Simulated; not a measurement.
{"material": "β-Al₀.₇₅In₀.₂₅GaO₃/β-Ga₂O₃ on β-Al₁.₂₅Ga₀.₇₅O₃(010)", "family": "junctions of β-Ga₂O₃'s alloys", "design": {"substrate": "beta-Al1.25Ga0.75O3", "face": "010", "first": "beta-Al0.75In0.25GaO3", "second": "beta-Ga2O3"}, "junction": "β-Al₀.₇₅In₀.₂₅GaO₃/β-Ga₂O₃ on β-Al₁.₂₅Ga₀.₇₅O₃(010)", "structure": "β-gallia", "substrate": "β-Al₁.₂₅Ga₀.₇₅O₃", "face": "(010)", "method": {"program": "dft", "version": "0.2.0 for most permittivities and relaxations of superlattices", "settings": "PAW at 520 eV. Each layer is relaxed in r²SCAN as a strained bulk crystal. Its band edges are those of a dielectric-dependent hybrid, which is PBE0 with its share of exact exchange set once to the inverse of the layer's electronic permittivity in r²SCAN. r²SCAN adds the shifts from a finer k-mesh and from spin–orbit coupling. The potentials at the atoms of an r²SCAN superlattice line up the two layers, whose middles are held while the interfaces relax, and the barriers are the mean of its two interfaces'."}, "check_against_measurements": {"summary": "The barrier for electrons was compared with 10 measured junctions of β-(Al,Ga)₂O₃ on β-Ga₂O₃ (Bhuiyan et al., 2020, 2021 and 2023; Wakabayashi et al., 2018), each a valence offset from photoemission plus measured gaps, with up to 52% Al, which was rounded to eighths. Its mean error was 0.07 eV in a value and 0.12 eV in a change between two junctions, but nine of the ten come from one laboratory and are uncertain by 0.15 to 0.2 eV, and four are on (100), which isn't offered here since its calculated value depends by up to 0.2 eV on where the alloy's cell is cut. The barrier for holes, on which the type of alignment rests, failed its check, and the face's effect, alloys with In or more Al, other substrates and the gaps are unchecked.", "properties": {"barrier for electrons": {"bar": "met", "least_change_taken_as_resolved": "0.2 eV"}}, "failed": {"barrier for holes": "an error in a change of 0.133 eV, against a bar of 0.06 and 0.125 for predicting no change"}}, "warnings": "An alloy is one small ordered cell, the interfaces are undoped, and the atoms don't vibrate. Whether a layer could be grown, or would relax its strain, separate or take another structure, is untested.", "definitions": "The barrier for electrons is the second layer's conduction edge less the first's, and that for holes is the first's valence edge less the second's. Of the four methods, the last is the result, and the only one that the check against measurements speaks of. The substrate only sets the lattice in the plane. Strain is positive under tension, against a lattice that in an alloy is interpolated linearly between calculated ones.", "barriers_from_the_first_layer_into_the_second_eV": {"r²SCAN": {"electrons": -0.484, "holes": 0.247}, "HSE06": {"electrons": -0.433, "holes": 0.235}, "dielectric-dependent hybrid": {"electrons": -0.514, "holes": 0.092}, "that hybrid with spin–orbit coupling": {"electrons": -0.514, "holes": 0.092}}, "calculated_alignment": "between straddling and staggered, as one barrier is under 0.1 eV", "layers": [{"material": "β-Al₀.₇₅In₀.₂₅GaO₃", "is_an_ordered_model_of_an_alloy": true, "strains_along_the_cell_vectors_in_the_plane_percent": [-1.73, -2.39], "principal_strains_in_the_plane_percent": [-2.76, -1.58], "strain_along_the_growth_percent": 0.88, "mean_bonds_A": {"In–O": 2.112, "Al–O": 1.933, "Ga–O in tetrahedra": 1.831}, "electronic_permittivity_r2scan": 3.47, "share_of_exact_exchange": 0.288, "orbitals_of_the_edges_r2scan": {"valence": {"O 2p": 0.982, "Ga 3d": 0.01}, "conduction": {"O 2s": 0.301, "O 2p": 0.075, "In 5s": 0.142, "Al 3s": 0.119, "Ga 4s": 0.35, "Ga 4p": 0.006}}, "gap_eV": {"r²SCAN": 3.451, "HSE06": 4.563, "dielectric-dependent hybrid": 5.681, "that hybrid with spin–orbit coupling": 5.682}, "structure_before_relaxing_A": {"symbols": ["O", "O", "O", "O", "O", "O", "O", "O", "O", "O", "O", "O", "In", "Al", "Al", "Al", "Ga", "Ga", "Ga", "Ga"], "cell": [[5.69, 0.0, 0.0], [-2.888699, 11.621361, 0.0], [0.0, 0.0, 3.077276]], "positions": [[0.149265, 1.917525, 0.0], [2.703725, 2.010496, 0.0], [0.029535, 5.764195, 0.0], [2.771766, 5.857166, 0.0], [0.097576, 9.610866, 0.0], [2.652036, 9.703837, 0.0], [4.216115, 0.046485, 1.538638], [1.541925, 3.800185, 1.538638], [4.096386, 3.893156, 1.538638], [-1.295085, 7.728205, 1.538638], [1.259375, 7.821176, 1.538638], [-1.414815, 11.574876, 1.538638], [2.921182, 3.951263, 0.0], [-0.119882, 7.670099, 0.0], [1.324468, 1.859418, 1.538638], [1.476833, 9.761944, 1.538638], [4.263567, 1.045923, 0.0], [-1.462266, 10.575439, 0.0], [-0.017917, 4.764758, 1.538638], [2.819217, 6.856603, 1.538638]]}, "structure_after_relaxing_A": {"symbols": ["O", "O", "O", "O", "O", "O", "O", "O", "O", "O", "O", "O", "In", "Al", "Al", "Al", "Ga", "Ga", "Ga", "Ga"], "cell": [[5.69, 0.0, 0.0], [-2.888699, 11.621361, 0.0], [0.0, 0.0, 3.063698]], "positions": [[0.150743, 1.782603, 0.0], [2.605323, 1.832211, 0.0], [0.066777, 5.901387, 0.0], [2.812054, 6.052075, 0.0], [0.117956, 9.617648, 0.0], [2.593124, 9.656728, 0.0], [4.209238, -0.058976, 1.531849], [1.438065, 3.690875, 1.531849], [4.293815, 3.818719, 1.531849], [-1.195411, 7.814987, 1.531849], [1.223317, 7.90175, 1.531849], [-1.476212, 11.539881, 1.531849], [2.928129, 3.962904, 0.0], [-0.07839, 7.748149, 0.0], [1.253202, 1.752602, 1.531849], [1.442073, 9.763291, 1.531849], [4.226423, 0.950558, 0.0], [-1.496132, 10.540734, 0.0], [0.041822, 4.887103, 1.531849], [2.857092, 7.058384, 1.531849]]}}, {"material": "β-Ga₂O₃", "is_an_ordered_model_of_an_alloy": false, "strains_along_the_cell_vectors_in_the_plane_percent": [-2.05, -2.28], "principal_strains_in_the_plane_percent": [-2.37, -2.02], "strain_along_the_growth_percent": 1.44, "mean_bonds_A": {"Ga–O": 1.983, "Ga–O in tetrahedra": 1.831}, "electronic_permittivity_r2scan": 3.74, "share_of_exact_exchange": 0.267, "orbitals_of_the_edges_r2scan": {"valence": {"O 2p": 0.984, "Ga 3d": 0.013}, "conduction": {"O 2s": 0.327, "O 2p": 0.013, "Ga 4s": 0.656}}, "gap_eV": {"r²SCAN": 3.214, "HSE06": 4.365, "dielectric-dependent hybrid": 5.259, "that hybrid with spin–orbit coupling": 5.26}, "structure_before_relaxing_A": {"symbols": ["O", "O", "O", "O", "O", "O", "O", "O", "O", "O", "O", "O", "Ga", "Ga", "Ga", "Ga", "Ga", "Ga", "Ga", "Ga"], "cell": [[5.69, 0.0, 0.0], [-2.888699, 11.621361, 0.0], [0.0, 0.0, 3.079725]], "positions": [[0.149265, 1.917525, 0.0], [2.703725, 2.010496, 0.0], [0.029535, 5.764195, 0.0], [2.771766, 5.857166, 0.0], [0.097576, 9.610866, 0.0], [2.652036, 9.703837, 0.0], [4.216115, 0.046485, 1.539862], [1.541925, 3.800185, 1.539862], [4.096386, 3.893156, 1.539862], [-1.295085, 7.728205, 1.539862], [1.259375, 7.821176, 1.539862], [-1.414815, 11.574876, 1.539862], [2.921182, 3.951263, 0.0], [-0.119882, 7.670099, 0.0], [1.324468, 1.859418, 1.539862], [1.476833, 9.761944, 1.539862], [4.263567, 1.045923, 0.0], [-1.462266, 10.575439, 0.0], [-0.017917, 4.764758, 1.539862], [2.819217, 6.856603, 1.539862]]}, "structure_after_relaxing_A": {"symbols": ["O", "O", "O", "O", "O", "O", "O", "O", "O", "O", "O", "O", "Ga", "Ga", "Ga", "Ga", "Ga", "Ga", "Ga", "Ga"], "cell": [[5.69, 0.0, 0.0], [-2.888699, 11.621361, 0.0], [0.0, 0.0, 3.082869]], "positions": [[0.138183, 1.94522, 0.0], [2.688431, 1.998475, 0.0], [0.010426, 5.767247, 0.0], [2.790875, 5.854114, 0.0], [0.11287, 9.622887, 0.0], [2.663118, 9.676142, 0.0], [4.235225, 0.043434, 1.541435], [1.557219, 3.812206, 1.541435], [4.107467, 3.865461, 1.541435], [-1.306167, 7.755901, 1.541435], [1.244081, 7.809155, 1.541435], [-1.433924, 11.577928, 1.541435], [2.934373, 3.951276, 0.0], [-0.133073, 7.670085, 0.0], [1.311277, 1.859404, 1.541435], [1.490024, 9.761957, 1.541435], [4.258181, 1.037391, 0.0], [-1.45688, 10.58397, 0.0], [-0.01253, 4.77329, 1.541435], [2.813831, 6.848072, 1.541435]]}}], "superlattice": {"thicknesses_A": {"β-Al₀.₇₅In₀.₂₅GaO₃": 10.7, "β-Ga₂O₃": 10.8}, "atoms_held": [2, 5, 9, 12, 16, 19, 22, 25, 29, 32, 36, 39, 44, 47, 50, 53, 58, 61, 64, 67, 71, 74, 78, 81, 85, 88, 93, 96, 100, 103, 107, 110, 113, 116, 121, 124, 127, 130, 135, 138], "structure_before_relaxing_A": {"symbols": ["O", "O", "O", "O", "O", "O", "O", "O", "O", "O", "O", "O", "O", "O", "O", "O", "O", "O", "O", "O", "O", "O", "O", "O", "O", "O", "O", "O", "O", "O", "O", "O", "O", "O", "O", "O", "O", "O", "O", "O", "O", "O", "In", "In", "In", "In", "Al", "Al", "Al", "Al", "Al", "Al", "Al", "Al", "Al", "Al", "Ga", "Ga", "Ga", "Ga", "Ga", "Ga", "Ga", "Ga", "Ga", "Ga", "Ga", "Ga", "Ga", "Ga", "O", "O", "O", "O", "O", "O", "O", "O", "O", "O", "O", "O", "O", "O", "O", "O", "O", "O", "O", "O", "O", "O", "O", "O", "O", "O", "O", "O", "O", "O", "O", "O", "O", "O", "O", "O", "O", "O", "O", "O", "O", "O", "Ga", "Ga", "Ga", "Ga", "Ga", "Ga", "Ga", "Ga", "Ga", "Ga", "Ga", "Ga", "Ga", "Ga", "Ga", "Ga", "Ga", "Ga", "Ga", "Ga", "Ga", "Ga", "Ga", "Ga", "Ga", "Ga", "Ga", "Ga"], "cell": [[5.69, 0.0, 0.0], [-2.888699, 11.621361, 0.0], [0.0, 0.0, 21.512984]], "positions": [[0.150743, 1.782603, 0.0], [0.150743, 1.782603, 3.063698], [0.150743, 1.782603, 6.127396], [0.150743, 1.782603, 9.191094], [2.605323, 1.832211, 3.063698], [2.605323, 1.832211, 6.127396], [2.605323, 1.832211, 9.191094], [0.066777, 5.901387, 0.0], [0.066777, 5.901387, 3.063698], [0.066777, 5.901387, 6.127396], [0.066777, 5.901387, 9.191094], [2.812054, 6.052075, 3.063698], [2.812054, 6.052075, 6.127396], [2.812054, 6.052075, 9.191094], [0.117956, 9.617648, 0.0], [0.117956, 9.617648, 3.063698], [0.117956, 9.617648, 6.127396], [0.117956, 9.617648, 9.191094], [2.593124, 9.656728, 3.063698], [2.593124, 9.656728, 6.127396], [2.593124, 9.656728, 9.191094], [1.320539, 11.562385, 1.531849], [1.320539, 11.562385, 4.595547], [1.320539, 11.562385, 7.659245], [1.438065, 3.690875, 1.531849], [1.438065, 3.690875, 4.595547], [1.438065, 3.690875, 7.659245], [1.438065, 3.690875, 10.722943], [4.293815, 3.818719, 1.531849], [4.293815, 3.818719, 4.595547], [4.293815, 3.818719, 7.659245], [-1.195411, 7.814987, 1.531849], [-1.195411, 7.814987, 4.595547], [-1.195411, 7.814987, 7.659245], [-1.195411, 7.814987, 10.722943], [1.223317, 7.90175, 1.531849], [1.223317, 7.90175, 4.595547], [1.223317, 7.90175, 7.659245], [-1.476212, 11.539881, 1.531849], [-1.476212, 11.539881, 4.595547], [-1.476212, 11.539881, 7.659245], [-1.476212, 11.539881, 10.722943], [2.928129, 3.962904, 0.0], [2.928129, 3.962904, 3.063698], [2.928129, 3.962904, 6.127396], [2.928129, 3.962904, 9.191094], [-0.07839, 7.748149, 3.063698], [-0.07839, 7.748149, 6.127396], [-0.07839, 7.748149, 9.191094], [1.253202, 1.752602, 1.531849], [1.253202, 1.752602, 4.595547], [1.253202, 1.752602, 7.659245], [1.442073, 9.763291, 1.531849], [1.442073, 9.763291, 4.595547], [1.442073, 9.763291, 7.659245], [1.442073, 9.763291, 10.722943], [4.226423, 0.950558, 0.0], [4.226423, 0.950558, 3.063698], [4.226423, 0.950558, 6.127396], [4.226423, 0.950558, 9.191094], [-1.496132, 10.540734, 3.063698], [-1.496132, 10.540734, 6.127396], [-1.496132, 10.540734, 9.191094], [0.041822, 4.887103, 1.531849], [0.041822, 4.887103, 4.595547], [0.041822, 4.887103, 7.659245], [2.857092, 7.058384, 1.531849], [2.857092, 7.058384, 4.595547], [2.857092, 7.058384, 7.659245], [2.857092, 7.058384, 10.722943], [0.138183, 1.94522, 12.264377], [0.138183, 1.94522, 15.347246], [0.138183, 1.94522, 18.430115], [2.688431, 1.998475, 12.264377], [2.688431, 1.998475, 15.347246], [2.688431, 1.998475, 18.430115], [2.688431, 1.998475, -0.0], [0.010426, 5.767247, 12.264377], [0.010426, 5.767247, 15.347246], [0.010426, 5.767247, 18.430115], [2.790875, 5.854114, 12.264377], [2.790875, 5.854114, 15.347246], [2.790875, 5.854114, 18.430115], [2.790875, 5.854114, -0.0], [0.11287, 9.622887, 12.264377], [0.11287, 9.622887, 15.347246], [0.11287, 9.622887, 18.430115], [2.663118, 9.676142, 12.264377], [2.663118, 9.676142, 15.347246], [2.663118, 9.676142, 18.430115], [2.663118, 9.676142, -0.0], [4.235225, 0.043434, 10.722943], [4.235225, 0.043434, 13.805812], [4.235225, 0.043434, 16.888681], [4.235225, 0.043434, 19.97155], [1.557219, 3.812206, 13.805812], [1.557219, 3.812206, 16.888681], [1.557219, 3.812206, 19.97155], [4.107467, 3.865461, 10.722943], [4.107467, 3.865461, 13.805812], [4.107467, 3.865461, 16.888681], [4.107467, 3.865461, 19.97155], [-1.306167, 7.755901, 13.805812], [-1.306167, 7.755901, 16.888681], [-1.306167, 7.755901, 19.97155], [1.244081, 7.809155, 10.722943], [1.244081, 7.809155, 13.805812], [1.244081, 7.809155, 16.888681], [1.244081, 7.809155, 19.97155], [-1.433924, 11.577928, 13.805812], [-1.433924, 11.577928, 16.888681], [-1.433924, 11.577928, 19.97155], [2.934373, 3.951276, 12.264377], [2.934373, 3.951276, 15.347246], [2.934373, 3.951276, 18.430115], [-0.133073, 7.670085, 12.264377], [-0.133073, 7.670085, 15.347246], [-0.133073, 7.670085, 18.430115], [-0.133073, 7.670085, -0.0], [1.311277, 1.859404, 10.722943], [1.311277, 1.859404, 13.805812], [1.311277, 1.859404, 16.888681], [1.311277, 1.859404, 19.97155], [1.490024, 9.761957, 13.805812], [1.490024, 9.761957, 16.888681], [1.490024, 9.761957, 19.97155], [4.258181, 1.037391, 12.264377], [4.258181, 1.037391, 15.347246], [4.258181, 1.037391, 18.430115], [-1.45688, 10.58397, 12.264377], [-1.45688, 10.58397, 15.347246], [-1.45688, 10.58397, 18.430115], [-1.45688, 10.58397, -0.0], [-0.01253, 4.77329, 10.722943], [-0.01253, 4.77329, 13.805812], [-0.01253, 4.77329, 16.888681], [-0.01253, 4.77329, 19.97155], [2.813831, 6.848072, 13.805812], [2.813831, 6.848072, 16.888681], [2.813831, 6.848072, 19.97155]]}, "structure_after_relaxing_A": {"symbols": ["O", "O", "O", "O", "O", "O", "O", "O", "O", "O", "O", "O", "O", "O", "O", "O", "O", "O", "O", "O", "O", "O", "O", "O", "O", "O", "O", "O", "O", "O", "O", "O", "O", "O", "O", "O", "O", "O", "O", "O", "O", "O", "In", "In", "In", "In", "Al", "Al", "Al", "Al", "Al", "Al", "Al", "Al", "Al", "Al", "Ga", "Ga", "Ga", "Ga", "Ga", "Ga", "Ga", "Ga", "Ga", "Ga", "Ga", "Ga", "Ga", "Ga", "O", "O", "O", "O", "O", "O", "O", "O", "O", "O", "O", "O", "O", "O", "O", "O", "O", "O", "O", "O", "O", "O", "O", "O", "O", "O", "O", "O", "O", "O", "O", "O", "O", "O", "O", "O", "O", "O", "O", "O", "O", "O", "Ga", "Ga", "Ga", "Ga", "Ga", "Ga", "Ga", "Ga", "Ga", "Ga", "Ga", "Ga", "Ga", "Ga", "Ga", "Ga", "Ga", "Ga", "Ga", "Ga", "Ga", "Ga", "Ga", "Ga", "Ga", "Ga", "Ga", "Ga"], "cell": [[5.69, 0.0, 0.0], [-2.888699, 11.621361, 0.0], [0.0, 0.0, 21.512984]], "positions": [[0.132198, 1.853134, 0.054698], [0.148809, 1.80178, 3.07578], [0.150743, 1.782603, 6.127396], [0.118773, 1.84439, 9.139949], [2.605068, 1.833357, 3.080484], [2.605323, 1.832211, 6.127396], [2.624663, 1.847163, 9.136351], [0.025432, 5.795964, -0.03304], [0.057948, 5.88658, 3.058017], [0.066777, 5.901387, 6.127396], [0.032148, 5.859679, 9.218604], [2.800601, 6.034599, 3.082939], [2.812054, 6.052075, 6.127396], [2.784854, 6.023432, 9.168554], [0.121459, 9.646867, 0.056406], [0.11883, 9.624351, 3.078334], [0.117956, 9.617648, 6.127396], [0.11562, 9.609733, 9.192669], [2.594604, 9.665309, 3.084142], [2.593124, 9.656728, 6.127396], [2.585521, 9.684205, 9.174239], [1.327508, 11.568325, 1.548828], [1.320539, 11.562385, 4.595547], [1.313339, 11.55546, 7.651845], [1.461536, 3.696731, 1.52386], [1.438065, 3.690875, 4.595547], [1.455193, 3.699585, 7.672374], [1.506815, 3.77869, 10.828791], [4.283492, 3.799715, 1.511358], [4.293815, 3.818719, 4.595547], [4.287683, 3.83094, 7.673924], [-1.227521, 7.813087, 1.605984], [-1.195411, 7.814987, 4.595547], [-1.194735, 7.80716, 7.657729], [-1.252101, 7.781843, 10.666718], [1.224839, 7.895184, 1.599041], [1.223317, 7.90175, 4.595547], [1.221643, 7.893555, 7.659243], [-1.478408, 11.564433, 1.548166], [-1.476212, 11.539881, 4.595547], [-1.480086, 11.547122, 7.659268], [-1.451609, 11.53764, 10.72073], [2.949744, 3.964396, -0.051135], [2.935226, 3.960098, 3.059233], [2.928129, 3.962904, 6.127396], [2.957124, 3.957852, 9.241982], [-0.072073, 7.740167, 3.085911], [-0.07839, 7.748149, 6.127396], [-0.080666, 7.72162, 9.185572], [1.270586, 1.775305, 1.563731], [1.253202, 1.752602, 4.595547], [1.267812, 1.767744, 7.637468], [1.438471, 9.762739, 1.571115], [1.442073, 9.763291, 4.595547], [1.441508, 9.756925, 7.652633], [1.445149, 9.758891, 10.697581], [4.235779, 0.968142, 0.032355], [4.230516, 0.960388, 3.075628], [4.226423, 0.950558, 6.127396], [4.230188, 0.940206, 9.177423], [-1.494504, 10.541061, 3.067592], [-1.496132, 10.540734, 6.127396], [-1.491952, 10.535291, 9.183231], [0.042906, 4.850878, 1.539637], [0.041822, 4.887103, 4.595547], [0.051023, 4.880099, 7.661748], [2.839317, 7.040386, 1.555011], [2.857092, 7.058384, 4.595547], [2.858072, 7.049366, 7.659659], [2.826365, 6.960083, 10.736722], [0.123899, 1.875356, 12.270954], [0.138183, 1.94522, 15.347246], [0.138869, 1.896817, 18.425017], [2.676946, 1.977389, 12.270569], [2.688431, 1.998475, 15.347246], [2.673396, 1.978161, 18.42978], [2.621738, 1.850188, 0.060386], [0.040434, 5.825848, 12.297959], [0.010426, 5.767247, 15.347246], [0.031082, 5.811443, 18.399347], [2.80194, 5.887599, 12.241239], [2.790875, 5.854114, 15.347246], [2.79893, 5.869487, 18.448095], [2.798638, 6.037532, 0.0274], [0.120078, 9.636634, 12.213932], [0.11287, 9.622887, 15.347246], [0.117515, 9.638904, 18.417495], [2.619987, 9.658556, 12.190013], [2.663118, 9.676142, 15.347246], [2.660255, 9.655974, 18.437706], [2.624269, 9.653368, 0.082908], [4.222681, -0.034539, 10.732022], [4.225786, 0.028555, 13.813756], [4.235225, 0.043434, 16.888681], [4.229701, 0.03084, 19.970206], [1.550714, 3.808073, 13.81005], [1.557219, 3.812206, 16.888681], [1.513243, 3.77427, 19.873672], [4.201623, 3.844209, 10.90011], [4.109368, 3.879191, 13.829791], [4.107467, 3.865461, 16.888681], [4.192591, 3.823584, 19.806604], [-1.313411, 7.782906, 13.800464], [-1.306167, 7.755901, 16.888681], [-1.290183, 7.815809, 19.971282], [1.236103, 7.880896, 10.672726], [1.24494, 7.822531, 13.804781], [1.244081, 7.809155, 16.888681], [1.230733, 7.844201, 19.972428], [-1.446191, 11.54903, 13.79446], [-1.433924, 11.577928, 16.888681], [-1.461274, 11.526996, 19.978747], [2.921745, 3.949013, 12.318143], [2.934373, 3.951276, 15.347246], [2.919078, 3.942116, 18.385518], [-0.134781, 7.70924, 12.255647], [-0.133073, 7.670085, 15.347246], [-0.127356, 7.704128, 18.41964], [-0.125647, 7.708518, 0.010591], [1.255155, 1.806735, 10.711361], [1.304428, 1.834061, 13.79568], [1.311277, 1.859404, 16.888681], [1.263462, 1.801687, 19.98901], [1.497641, 9.760638, 13.792853], [1.490024, 9.761957, 16.888681], [1.494374, 9.773998, 19.995313], [4.229566, 0.995741, 12.253574], [4.258181, 1.037391, 15.347246], [4.241868, 1.030275, 18.430899], [-1.486496, 10.549893, 12.253927], [-1.45688, 10.58397, 15.347246], [-1.465049, 10.574083, 18.420636], [-1.485281, 10.56032, 0.024211], [0.00979, 4.845074, 10.761054], [-0.011625, 4.783017, 13.805768], [-0.01253, 4.77329, 16.888681], [0.004533, 4.814161, 19.921113], [2.813946, 6.855614, 13.803632], [2.813831, 6.848072, 16.888681], [2.821839, 6.9343, 19.948603]]}}, "run_times": ["r²SCAN relaxation of a strained layer in the DFT code, 2 runs (20 atoms): 28 to 59 s each on 16 vCPUs (AMD EPYC, Intel Xeon).", "r²SCAN bands and permittivity of a strained layer in the DFT code, 2 runs (20 atoms): 71 to 140 s each on 16 vCPUs (AMD EPYC).", "r²SCAN, HSE06, dielectric-dependent hybrid and spin–orbit levels of a strained layer in the DFT code, 2 runs (20 atoms): 87 to 182 s each on 16 vCPUs (AMD EPYC, Intel Xeon).", "r²SCAN relaxation of the superlattice (140 atoms): 108 s on 16 vCPUs (AMD EPYC)."]}